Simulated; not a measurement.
{"formula": "Hf2Au", "space_group": "I4/mmm", "property": "Bader charges", "method": {"name": "r²SCAN, with Bader's analysis of the density", "program": "our DFT code", "known_error": "In our tests on over 100 crystals, our DFT code's and VASP's mean charges of an element differed by 0.01 e in the median, and by about 0.3 e at most, in perchlorates, where our DFT code's match a calculation with all the electrons."}, "notes": ["A Bader charge is not an oxidation state: in a salt it's usually smaller, and in an alloy it also counts how the atoms share the space.", "Our own script averages the atoms' charges, and gives any maximum of the density on a bond between two like atoms of a non-metal or metalloid to those atoms.", "Electrons between the atoms, as in an electride, count as an atom's unless the density has a maximum there.", "The values leave out spin–orbit coupling."], "caution": "Some of these results are doubtful; see the notes after them.", "values": {"mean_charges_e": {"Hf": null, "Au": -1.52}, "mean_basin_volumes_Å3": {"Hf": 17.3, "Au": 24.7}, "electrons_outside_the_atoms_per_formula_unit": null}, "structure": {"cell": {"a": 3.228, "c": 11.683}, "sites": [["Hf", "4e", 0, 0, 0.338], ["Au", "2a", 0, 0, 0]], "relaxed_in": "r²SCAN", "starting_structure": "a measured one from the Crystallography Open Database"}, "ground_state": {"method": "r²SCAN", "program": "our DFT code", "energy_above_hull_meV_per_atom": 0, "magnetic_order": "none"}, "notes_on_the_results": {"notes": ["The density has maxima away from the nuclei, whose 0.34 electrons per formula unit belong to no atom.", "Some are so faint that a small change of the density could remove them. Hf has +0.93 e with them and about +0.76 without, so its charge is not settled.", "The basins leave out 3% of the cell, where the density is under 0.001 electrons per bohr³ or belongs to no atom."]}, "run_times": {"this_property": ["Our DFT code, r²SCAN single point with Bader charges (3 atoms, 3,456 k-points): 25 s on 4 vCPUs (AMD EPYC)."]}}